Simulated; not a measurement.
{"formula": "Ca2Pt2Al3", "space_group": "C2/m", "property": "optical response and colour of a metal", "method": {"name": "r²SCAN", "program": "dft", "known_error": "In our tests on 21 metals, its reflectance near 633 nm missed the measured one by 4 percentage points in the median, but by 19 to 28 in copper, TiN and AuAl₂, and in an earlier test by 38 in VN."}, "notes": ["The spectrum is that of independent particles, without local fields or spin–orbit coupling. The free electrons' damping isn't calculated, but taken as 0.1 eV. The transitions between bands are smeared by 0.1 eV, and their lifetimes, which would smooth peaks and dips, are left out.", "A reflectance is a flat surface's at normal incidence, and the colour is that of its mirror reflection in daylight. They and ε are means over polarisations. The film is free-standing and has that mean ε, and the sunlight is AM1.5G. The sphere is far smaller than the wavelength, and a value for a range is a mean over photon energy.", "The lowest plasmon is taken as the first energy at which ε₁ rises through zero with an ε₂ under 2, or under 5 if that zero is sharp. The strongest peak of energy loss can lie far higher. Over 8 eV ε₁ often grazes zero, so the plasmon can be many eV wide, and another zero could have counted. Its energy hasn't been tested against measurement."], "structure": {"cell": {"a": 10.672, "b": 4.158, "c": 7.207, "beta": 117.89}, "sites": [["Ca", "4i", 0.3578, 0, 0.2279], ["Pt", "4i", 0.3711, 0, 0.791], ["Al", "2a", 0, 0, 0], ["Al", "4i", 0.1501, 0, 0.4385]], "relaxed_in": "r²SCAN", "starting_structure": "a calculated one from the Alexandria database"}, "values": {"unscreened_plasma_energy_of_free_electrons_eV": 4.28, "least_unscreened_plasma_energy_over_polarisations_eV": 3.06, "polarisation_of_plasmon_and_onset": "in the direction in which the crystal conducts best", "lowest_plasmon_eV": 13.85, "interband_onset_eV": null, "reflectance_percent": {"450 nm": 48, "550 nm": 51, "633 nm": 54, "650 nm": 55}, "permittivity_at_633_nm": {"ε1": -4.1, "ε2": 13}, "interband_ε2": {"0.5 eV": 45, "0.75 eV": 32, "1 eV": 28, "1.25 eV": 24, "1.5 eV": 17, "2 eV": 12, "3 eV": 8.2, "5 eV": 6.3}, "plasmonic_quality_−ε1/ε2_at_633_nm": 0.31, "colour_CIELAB": {"L*": 77, "a*": 2, "b*": 4, "C*": 4}, "sunlight_absorbed_by_an_opaque_piece_percent": 43, "daylight_through_a_10_nm_film_percent": 35, "width_of_hyperbolic_range_eV": 0.0, "absorption_of_a_small_sphere_in_water_um2_per_um3": {"400 to 700 nm": 24, "700 to 1350 nm": 6.4}, "mean_interband_ε2_from_800_to_2500_nm": 28}, "ground_state": {"method": "r²SCAN", "program": "dft", "energy_above_hull_meV_per_atom": 10, "magnetic_order": "none"}, "notes_on_the_results": {"notes": ["The free electrons' plasma energy is 4.28 eV (5.4 along b, 4.0 at 40° from c and 3.1 at 12° from a). The plasmon is given for light polarised in the direction in which the crystal conducts best. That polarisation's ε₁ first rises through zero at 4.35 eV, but with an ε₂ of 5.6 that is too damped to count as a plasmon. The lowest zero that is sharp, or has little loss, is the plasmon at 13.85 eV.", "For light polarised in the direction in which the crystal conducts best, the ε₂ of the transitions between bands is already over 1 at 0.3 eV, the lowest energy that is looked at, so no onset is given. A clear window, in which it stays under 1 just above the plasmon, is looked for only where the plasmon lies under 5 eV.", "At 633 nm, by axis, ε is −10 + 13i along b, −2.8 + 14i at 17° from a and 0.69 + 12i at 45° from c. Depending on the polarisation, the reflectance runs from 45 to 66%, a contrast of 21 points.", "The absorption of a small sphere of it in water has no strong, clear peak between 0.5 and 5 eV, but rises to 63 μm² per μm³ by 5 eV. The sphere's plasmon needs ε₁ near −3.5 and a small ε₂.", "From 2.80 eV to 7.31 eV, ε₁ is negative for one polarisation and positive for another, and that is the widest of several such stretches. But to count as hyperbolic it has to be larger in size than ε₂ in both, and no such range is 0.05 eV wide. Within that stretch it comes nearest at 3.71 eV, where ε is −4.1 + 9.0i at 53° from a and 3.1 + 6.8i at 25° from c."]}, "run_times": {"this_property": ["r²SCAN single point with independent-particle optics (7 atoms, 450 k-points, 95 bands, k·p interpolation between the k-points): 1.9 min on 4 vCPUs (AMD EPYC)."]}}